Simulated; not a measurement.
{"formula": "MoSe2", "space_group": "P6_3/mmc", "property": "point defect", "of": {"defect": "Mo on Se's site"}, "method": {"name": "HSE06 supercell at one k-point, with the atoms relaxed from where r²SCAN+rVV10 left them after a search in PBEsol, and corrected for its size, with r²SCAN+rVV10's changes of energy in a larger supercell of 114 atoms", "program": "VASP 6.6.1, with our DFT code for the band gap and the permittivities, and pydefect 0.10.1 for the correction", "known_error": "This sort of defect wasn't checked systematically, but donors' levels deeper than 0.1 eV were 0.3 eV from measured ones on average, and anion vacancies' 0.5 eV; those tests had no larger supercell and no relaxation in the hybrid."}, "notes": ["Charges from +2 to −2 were calculated, in a supercell of 54 atoms whose images lie 9.9 Å apart. There, at one mean-value k-point, away from Γ, VASP relaxed 23 defect structures with PBEsol, and then, with r²SCAN+rVV10, the best at each charge that the defect held. A relaxation stops, often at its first step in the second functional, once it is predicted to gain under 4 meV more in the first or 8 meV in the second, and that gain is counted. One that runs out of steps may have up to 50 meV left. The size correction (after Kumagai and Oba) uses a static permittivity of 6.8 to 16.4 by axis.", "Where Mo has a partly filled d or f shell, its levels are less sure, since its starting structures and spins are r²SCAN's, and a hybrid too can misplace such a shell.", "Each charge's spin was chosen in PBEsol, at a k-point that splits degenerate levels, so a higher one may be the true one. An electron that might trap itself beside it wasn't sought. Only the nearest neighbours are listed, so longer bonds may be left out."], "caution": "Some of these results are doubtful; see the notes after them.", "structure": {"cell": {"a": 3.305, "c": 13.092}, "sites": [["Mo", "2c", "1/3", "2/3", 0.25], ["Se", "4f", "1/3", "2/3", 0.6234]], "relaxed_in": "r²SCAN+rVV10", "starting_structure": "a calculated one from the Materials Project"}, "values": {"host_band_gap_eV": 1.41, "stable_charges": null, "transition_levels": [{"charges": "+1/0", "above_valence_band_eV": null, "below_conduction_band_eV": null}, {"charges": "0/-1", "above_valence_band_eV": null, "below_conduction_band_eV": null}]}, "ground_state": {"method": "r²SCAN+rVV10", "program": "our DFT code", "energy_above_hull_meV_per_atom": 0, "magnetic_order": "none"}, "notes_on_the_results": {"notes": ["VASP then relaxed the perfect cell and five of the defect's structures in HSE06, on the same lattice but without dispersion forces. The perfect cell's atoms moved by up to 0.02 Å, which gained 0.18 eV, and the defect's structures were given the same moves beforehand. The valence-band top is the perfect cell's highest level, moved by r²SCAN's step from its k-point to the true top. The gap of 1.41 eV is HSE06's by our DFT code on r²SCAN's structure, plus the 0.02 eV by which relaxing widened it at the cell's k-point.", "The study in r²SCAN has these doubts. A separate search, for the crystal's doping limits, found this defect lower in the first supercell, with a formation energy at the valence-band top of 4.71 eV at a charge of −1. So which charges are stable isn't settled, nor is any level or energy that this undercuts. The hybrid started only from its structures, so a level beside a charge of 0 and −1 isn't settled here either.", "With r²SCAN+rVV10, VASP also relaxed the states that are stable or nearly so in a larger supercell, of 114 atoms whose images lie 14.4 Å apart, and corrected them likewise. That changed their energies by −0.04 eV at +2, −0.08 eV at +1, −0.12 eV at 0 and −0.16 eV at −1. HSE06 wasn't run in that cell, and its energies at those charges are given the same changes.", "As the Fermi level rises through the gap, the defect's charge seems to go from +1 to 0, then −1. (+1/0) isn't settled, and came out 0.14 eV above the valence-band top and 1.28 eV below the conduction-band bottom. (0/−1) isn't settled, and came out 1.36 eV above the valence-band top and 0.05 eV below the conduction-band bottom.", "Counting from the valence-band top, the study from r²SCAN+rVV10's energies, in HSE06's gap of 1.39 eV on r²SCAN's structure, has (+1/0) at 0.30 eV; (0/−1) at 1.32 eV. Not all of that study's levels are settled.", "At a charge of 0, with two unpaired electrons and 56% of the atoms' spin on one Mo, it has 3 Mo at 2.66 to 2.71 Å and 3 Se at 3.21 to 3.24 Å, where Se had 3 Mo at 2.51 Å and 3 Se at 3.31 Å, and lies 0.3 Å off the site. At a charge of −1, with one unpaired electron and 50% of the atoms' spin on one Mo, it has 3 Mo at 2.40 to 2.88 Å and 2 Se at 2.68 Å, where Se had 3 Mo at 2.51 Å, and lies 0.9 Å off the site. At a charge of +1, with one unpaired electron and 57% of the atoms' spin on one Mo, it has 3 Mo at 2.53 to 2.67 Å and 1 Se at 3.08 Å, where Se had 3 Mo at 2.51 Å, and lies 0.4 Å off the site.", "The defect's own relaxation in HSE06 gained 0.01 eV at +2, 0.01 eV at +1, 0.01 eV at 0, 0.00 eV at −1 and 0.01 eV at −2.", "The remaining notes are on the crystal's structure and ground state.", "At its size, the gap in r²SCAN+rVV10 is typically 20 to 40% too narrow, by our tests, and can be under half the real one."]}, "run_times": {"this_property": ["Our DFT code, r²SCAN single point, 2 runs (6 atoms): 9 s (98 k-points) and 13 s (363 k-points) on 4 vCPUs (Intel Xeon).", "Our DFT code, r²SCAN single point with band energies, 3 runs (6 atoms): from 6 s (243 k-points, bands at 4 k-points) to 12 s (98 k-points, bands at 18 k-points) on 4 vCPUs, summing to 26 s.", "Our DFT code, HSE06 single point with band energies (6 atoms, 128 k-points, bands at 3 k-points): 28 s on 16 vCPUs (AMD EPYC).", "Our DFT code, r²SCAN DFPT Γ-point phonons, permittivity and Born charges with their ground state (6 atoms, 300 k-points, 300-point k-mesh for the density and further k-points of its own for the field's response): 25 s on 16 vCPUs (AMD EPYC).", "pydefect, finite-size charge corrections, 31 runs: 2 to 3 s each on 4 vCPUs, summing to 70 s.", "Its runs, timed or not, include those on the perfect crystal, and the semilocal search for the defect's structures."]}}